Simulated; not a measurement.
{"fragment": "RhCl3", "formula": "RhCl3", "covered_by": "Zn*, 16 in the cell, or 15.9 a nm²", "face": "Rh(111)", "about": "Part of a network of reactions for the thermal atomic layer deposition of Rh on itself. The slab was cut from the crystal at rev-vdW-DF2's lattice (a = 3.811 Å), and is 6.6 Å thick, with its lowest 50% of atoms held. In rev-vdW-DF2's tests of this slab with Cl, CO and an adatom, a finer k-mesh than the energies' moved an energy of adsorption by up to 0.01 eV (0.6%), a wider cell (where the site was the same) by 0.04 eV (2.1%), and more held layers by 0.06 eV (3.0%), where the percentages are of those energies' mean size. The clean slab has no moment in rev-vdW-DF2, but r²SCAN+rVV10 has a magnetic state that is 3 meV an atom lower, which isn't used.", "method": "Plane-wave PAW DFT in our DFT code. rev-vdW-DF2 made the structures and vibrations, from starts that learned potentials proposed, and r²SCAN+rVV10, optB88-vdW and RPBE are single points on those structures. optB88-vdW is close kin to rev-vdW-DF2, so their agreement shows little. RPBE has no dispersion, so it binds large fragments too weakly, to the slab and to each other. A star marks what is adsorbed. Energies are electronic, with no zero-point energy unless they say so. PET-MAD ran with D3 dispersion. The slab is Rh64, with its lowest 32 atoms held, in a cell of 1.01 nm² by 27.5 Å, with a dipole correction. Its k-mesh is 2×2 shifted for structures and 3×3 shifted for energies, which are extrapolated from a Gaussian smearing of 0.2 eV. Each energy had a search for lower electronic states. rev-vdW-DF2's also tested for a magnet, and the other methods have spin only where it found one. In a bond or a structure the slab's atoms are marked (s) and the layer's (l), and z is from the slab's highest atom under the layer alone. Atoms count as bonded within 1.22 times the sum of their covalent radii plus 0.1 Å, and hollows of different stacking aren't told apart. The layer serves as the surface. Its atoms stay near their places in the lowest arrangement found in which all touch the slab, and none of the slab's moves by over about 1.8 Å. Each energy is taken against that layer alone. Whatever the equation names is added to the whole layer. Whether such a layer would form, or last at a process's temperature, isn't tested here.", "the_layer_alone_in_rev-vdW-DF2": {"copies_by_their_bonds": {"Zn to 3 Rh": 16}, "contacts_of_bonding_length_between_copies": {"Zn–Zn": 48}}, "known_errors": ["Against 9 binding energies of H, O and small molecules on Ru, Rh and Ir, derived from measurements, the mean absolute error was 0.33 eV (29% of the mean size) in rev-vdW-DF2, 0.49 (43%) in r²SCAN+rVV10, 0.33 (29%) in optB88-vdW and 0.29 (25%) in RPBE. In rev-vdW-DF2, all of them were too strong. RPBE's error is mostly that of NH₃ and two alkanes, which it binds too weakly or not at all. In rev-vdW-DF2, 7 differences between them of over 0.2 eV (0.61 on average) were 25% off, and 100% had the right sign. So rev-vdW-DF2 missed our pass mark (0.2 eV and 25%, with differences under 50% off and 85% right in sign). Trends between faces are barely tested. No measured case had a halogen, a precursor or a large ligand, or was on Mo or a compound.", "In all 26 whole reactions that were checked against tabulated enthalpies (of metal halides, carbonyls and RuO₄), all four methods put the way from the gaseous precursor to the film too far uphill, by a mean 1.6 to 1.9 eV a molecule (47% to 57% of the mean size). Their spread doesn't show this error, and how it's shared among the steps is unknown.", "That check is of clean faces. Among spectators only two values were checked, water's binding among O on Ru and CO's barrier to burning among O on Rh (with 0.44 of a layer, against the measured 0.5), and the mean absolute error was 0.18 eV (20% of the mean size) in rev-vdW-DF2, 0.33 (37%) in r²SCAN+rVV10, 0.18 (21%) in optB88-vdW and 0.27 (30%) in RPBE. These are too few for a pass.", "A lower arrangement may exist. A fragment that is no step's reactant has seldom had such a start.", "Of 161 random states and tops on covered faces, a search twice as long from another seed found one lower by over 0.1 eV for 29 (18%), by 1.12 eV at most, and only a higher one for 25. It found one for 1 of the 2 that had none.", "In 14 random cases with no spin in the narrower cells, VASP's r²SCAN+rVV10 gave the saddles' heights over their two ends within 0.008 eV of this program's on average (1.0% of their mean size), and 0.04 eV at worst."], "search": "The learned potential PET-MAD relaxed 112 starts, and then 64 changes to the lowest. The starts brought the free molecule down onto the layer, so a lower form may lie behind a barrier. Another learned potential relaxed the lowest again, with more starts. DFT relaxed 5 of the proposed structures.", "outcome": "No minimum was found in which it and the layer both stay whole. In rev-vdW-DF2 the lowest of the starts that broke gave RhCl2* + Cl*.", "run_times": ["a search for a fragment's layers with the learned potential PET-MAD (84 atoms): 1,088 s on 16 vCPUs (AMD EPYC).", "anneals by molecular dynamics, and relaxations with a learned potential, and not DFT (80 atoms): 96 s on one shared H100.", "relaxations with a learned potential, and not DFT, 2 runs (80 to 84 atoms): 1 to 26 s each on one shared H100.", "rev-vdW-DF2 relaxation of a slab in our DFT code, 7 runs (80 to 84 atoms): 43 to 1,489 s each on 16 vCPUs (AMD EPYC, Intel Xeon).", "rev-vdW-DF2 single point on a slab in our DFT code, with a search for lower electronic states, 3 runs (80 atoms): 76 to 365 s each on 16 vCPUs (AMD EPYC, Intel Xeon).", "a search for a fragment's poses with the learned potential PET-MAD (84 atoms): 1,093 s on 16 vCPUs (Intel Xeon).", "r²SCAN+rVV10 single point on a slab in our DFT code, with a search for lower electronic states (80 atoms): 370 s on 16 vCPUs (Intel Xeon).", "optB88-vdW single point on a slab in our DFT code, with a search for lower electronic states (80 atoms): 74 s on 16 vCPUs (Intel Xeon).", "RPBE single point on a slab in our DFT code, with a search for lower electronic states (80 atoms): 82 s on 16 vCPUs (Intel Xeon)."]}